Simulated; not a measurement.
{"formula": "C13H17NO3", "space_group": "P-1", "property": "Bader charges", "method": {"name": "r²SCAN+rVV10, with Bader's analysis of the density", "program": "our DFT code", "known_error": "In our tests on over 100 crystals, our DFT code's and VASP's mean charges of an element differed by 0.01 e in the median, and by about 0.3 e at most, in perchlorates, where our DFT code's match a calculation with all the electrons."}, "notes": ["Sites are numbered by element in the order of the structure's list, and are given only where an element's atoms differ by 0.05 e or more.", "A Bader charge is not an oxidation state: in a salt it's usually smaller, and in an alloy it also counts how the atoms share the space.", "Our own script averages the atoms' charges, and gives any maximum of the density on a bond between two like atoms of a non-metal or metalloid to those atoms.", "The remaining notes are on the crystal's structure and ground state.", "In a crystal of molecules, the gap in r²SCAN+rVV10 was typically 35 to 45% narrower than by G₀W₀ in our tests."], "values": {"mean_charges_e": {"C": 0.22, "H": 0.11, "O": -1.22, "N": -1.17}, "charges_of_unlike_sites_e": {"C1": 1.72, "C2": -0.04, "C3": -0.07, "C4": -0.04, "C5": -0.06, "C6": 0.49, "C7": 0.49, "C8": -0.05, "C9": -0.05, "C10": 0.29, "C11": -0.06, "C12": -0.02, "C13": 0.29, "H1": 0.06, "H2": 0.09, "H3": 0.06, "H4": 0.02, "H5": 0.03, "H6": 0.04, "H7": 0.04, "H8": 0.53, "H9": 0.07, "H10": 0.07, "H11": 0.06, "H12": 0.06, "H13": 0.11, "H14": 0.05, "H15": 0.06, "H16": 0.54, "H17": 0.06, "O1": -1.27, "O2": -1.28, "O3": -1.12}, "mean_basin_volumes_Å3": {"C": 9.6, "H": 6.0, "O": 16.1, "N": 10.4}}, "structure": {"cell": {"a": 5.668, "b": 9.519, "c": 11.425, "alpha": 103.23, "beta": 92.74, "gamma": 104.67}, "sites": [["C", "2i", 0.0269, 0.3483, 0.0474], ["C", "2i", 0.1466, 0.9027, 0.7706], ["C", "2i", 0.1598, 0.846, 0.6481], ["C", "2i", 0.2047, 0.7536, 0.0236], ["C", "2i", 0.2067, 0.8537, 0.1276], ["C", "2i", 0.2326, 0.2786, 0.6499], ["C", "2i", 0.2886, 0.5118, 0.6045], ["C", "2i", 0.3512, 0.0001, 0.8447], ["C", "2i", 0.3823, 0.8848, 0.6008], ["C", "2i", 0.4153, 0.3454, 0.762], ["C", "2i", 0.411, 0.0201, 0.3247], ["C", "2i", 0.4239, 0.9586, 0.202], ["C", "2i", 0.4751, 0.5891, 0.7144], ["H", "2i", 0.0246, 0.1297, 0.1912], ["H", "2i", -0.0012, 0.7706, 0.5903], ["H", "2i", 0.031, 0.8557, 0.1611], ["H", "2i", 0.0464, 0.2798, 0.673], ["H", "2i", 0.1039, 0.5152, 0.628], ["H", "2i", 0.2337, 0.1629, 0.6104], ["H", "2i", 0.237, 0.9916, 0.3614], ["H", "2i", 0.252, 0.5164, 0.8381], ["H", "2i", 0.3325, 0.5671, 0.5316], ["H", "2i", 0.337, 0.0445, 0.9395], ["H", "2i", 0.3385, 0.4082, 0.3075], ["H", "2i", 0.3752, 0.7425, 0.9881], ["H", "2i", 0.3633, 0.2891, 0.8336], ["H", "2i", 0.3961, 0.8394, 0.506], ["H", "2i", 0.3996, 0.6589, 0.2577], ["H", "2i", 0.4383, 0.4421, 0.1164], ["H", "2i", 0.4645, 0.7033, 0.7517], ["O", "2i", 0.01, 0.446, 0.1401], ["O", "2i", 0.2292, 0.331, 0.0134], ["O", "2i", 0.2935, 0.3597, 0.5601], ["N", "2i", 0.4229, 0.505, 0.8089]], "relaxed_in": "r²SCAN+rVV10", "starting_structure": "a measured one from the Crystallography Open Database"}, "ground_state": {"method": "r²SCAN+rVV10", "program": "our DFT code", "energy_above_hull_meV_per_atom": 164, "magnetic_order": "none"}, "notes_on_the_results": {"notes": ["The remaining notes are on the crystal's structure and ground state.", "Its volume ends 6% smaller than in the measured structure from which it began. The calculation leaves out thermal and zero-point expansion."]}, "run_times": {"this_property": ["Our DFT code, r²SCAN+rVV10 single point with Bader charges (68 atoms, 84 k-points): 42 s on 16 vCPUs (AMD EPYC)."]}}